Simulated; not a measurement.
{"formula": "BaAu3In3", "space_group": "Pmmn", "property": "vacancy", "of": {"defect": "Ba vacancy", "charge": 0}, "method": {"name": "r²SCAN supercell, relaxed in a fixed cell", "program": "dft", "known_error": "In 25 pure metals the vacancy's energy was 0.3 eV from the measured one on average and up to 1.1 eV off; no alloy or metallic compound was checked, and of magnetic compounds only two oxides, whose O vacancies were 0.3 and 0.9 eV too high."}, "notes": ["It is in a supercell of 56 atoms that repeats every 12.2 Å.", "Its cell was run without spin, so no moment was looked for.", "In the compound the chemical potential of Ba is at most its element's, and wherever it is lower, the vacancy costs less by as much.", "The values leave out spin–orbit coupling."], "structure": {"origin_choice": 2, "cell": {"a": 4.652, "b": 7.889, "c": 9.254}, "sites": [["Ba", "2a", 0.25, 0.25, 0.2309], ["Au", "2b", 0.25, 0.75, 0.4473], ["Au", "4e", 0.25, 0.025, 0.9107], ["In", "2b", 0.25, 0.75, 0.1307], ["In", "4e", 0.25, 0.0551, 0.6131]], "relaxed_in": "r²SCAN", "starting_structure": "a calculated one, made by putting other elements into a structure from the Materials Project or the Crystallography Open Database and relaxing it with the learned potential PET-OMat"}, "values": {"formation_energy_with_its_atom_put_in_its_element_eV": 3.46, "the_same_with_no_atom_moved_eV": 3.62, "element_as": "bcc Ba (space group Im-3m)", "change_of_net_moment_muB": null}, "ground_state": {"method": "r²SCAN", "program": "dft", "energy_above_hull_meV_per_atom": 0, "magnetic_order": "none"}, "notes_on_the_results": {"notes": ["Relaxing moves the nearest atoms: 8 Au by between 0.12 Å inwards and 0.02 Å outwards; 10 In by 0.01 to 0.13 Å inwards.", "A learned potential (PET-OMat) gave DFT its first guess, and found no other low minimum by pushing the atoms around this vacancy."]}, "run_times": {"this_property": ["The learned potential PET-OMat, relaxations of a supercell with a vacancy (55 atoms, 1 defect position): 22 s on 16 vCPUs (Intel Xeon).", "r²SCAN relaxation in a fixed cell, 2 runs (16 k-points, 4 steps): 41 s (56 atoms) and 62 s (55 atoms) on 16 vCPUs.", "r²SCAN single point, 3 runs: from 17 s (14 atoms, 500 k-points) to 2.5 min (55 atoms, 5×5×5 k-mesh) on 16 vCPUs (AMD EPYC), summing to 3.3 min.", "r²SCAN single point (14 atoms, 64 k-points): 11 s on 4 vCPUs (AMD EPYC).", "Together these used 87 vCPU-minutes.", "Its runs, timed or not, include those on the perfect crystal, but not any shared ones behind its element's energy."]}}